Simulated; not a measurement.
{"formula": "K2SO4", "space_group": "Pnma", "property": "relaxed structure and ground state", "method": {"name": "vdW-DF-cx", "program": "VASP 6.6.1", "in_general": "The crystal is relaxed with density functional theory in VASP, a plane-wave PAW code, using vdW-DF-cx, a nonlocal van der Waals functional, with spin. DFT starts from a learned potential's guess (PET-MAD or PET-OMat) where that lies near the starting structure, and from the starting structure too where the guess goes far. A few collinear magnetic orders are tried wherever a moment survives, and the relaxation keeps the starting symmetry unless such an order lowers it. All this is at 0 K, for perfectly ordered crystals, without zero-point energy, spin–orbit coupling or a Hubbard U. VASP gives the energies, forces and stresses, and our own optimiser moves the atoms and the cell, with the stress corrected for the finite cutoff."}, "structure": {"cell": {"a": 7.488, "b": 5.755, "c": 10.078}, "sites": [["K", "4c", 0.0114, 0.25, 0.1994], ["K", "4c", 0.3308, 0.25, 0.9108], ["S", "4c", 0.2671, 0.25, 0.5801], ["O", "4c", 0.2003, 0.25, 0.4396], ["O", "4c", 0.4659, 0.25, 0.5832], ["O", "8d", 0.1974, 0.0376, 0.6487]], "relaxed_in": "vdW-DF-cx", "starting_structure": "a measured one from the Crystallography Open Database", "before_relaxation": {"space_group": "Pnma", "cell": {"a": 7.478, "b": 5.77, "c": 10.071}, "sites": [["K", "4c", 0.0109, 0.25, 0.2045], ["K", "4c", 0.326, 0.25, 0.9106], ["S", "4c", 0.267, 0.25, 0.5801], ["O", "4c", 0.2024, 0.25, 0.4415], ["O", "4c", 0.4632, 0.25, 0.5838], ["O", "8d", 0.1983, 0.0412, 0.6478]]}}, "values": {"volume_Å3_per_atom": 15.51, "density_g_per_cm3": 2.66, "formation_energy_eV_per_atom": -1.974, "band_gap_eV": 5.63, "least_direct_gap_eV": 5.63, "magnetic_order": "none"}, "measured": ["Measured at 296 K: a = 7.478 Å, b = 5.770 Å and c = 10.071 Å (Ojima et al., Acta Crystallographica B, 1995; COD 2101318). The relaxed volume is 0.1% smaller. In the measured cell, the relaxed fractional coordinates put every atom within 0.06 Å of its measured place."], "notes_on_the_results": {"notes": ["Relaxed K₂SO₄: space group Pnma, 28 atoms in the primitive cell, 15.51 Å³ per atom, 2.66 g/cm³", "Neighbours: K1 has 9 O at 2.72 to 3.11 Å. K2 has 10 O at 2.73 to 3.15 Å [1 more O at 3.45 Å]. S has 4 O (1 at 1.49 and 3 at 1.50 Å). O1 has 1 S at 1.50 Å and 5 K at 2.72 to 3.15 Å. O2 has 1 S at 1.49 Å and 4 K (1 at 2.73, 1 at 2.87 and 2 at 3.11 Å). O3 has 1 S at 1.50 Å and 5 K at 2.74 to 3.08 Å. The shortest K–S distance is 3.27 Å and K–K 3.77 Å.", "Formation energy: −1.974 eV per atom, from bcc K (space group Im-3m), orthorhombic S₈ (space group Fddd) and O₂ molecules.", "Magnetism: no moments survive from a start with parallel spins.", "Band gap (vdW-DF-cx): 5.63 eV, direct, at Γ."]}, "run_times": {"this_calculation": ["VASP, vdW-DF-cx single point, 2 runs (28 atoms): 93 s (48 k-points) and 1.8 min (12 k-points, spin-polarised, light settings) on 32 vCPUs.", "The learned potential PET-OMat, finite-difference Hessian to precondition DFT's relaxation (28 atoms): 11 s on 4 vCPUs (Intel Xeon).", "VASP, vdW-DF-cx relaxation (28 atoms, 12 k-points, 3 steps): 2.0 min on 32 vCPUs (AMD EPYC).", "VASP, vdW-DF-cx single point with band energies (28 atoms, 24 k-points, bands at 71 k-points): 8.7 min on 32 vCPUs (Intel Xeon).", "Together these used 7.5 vCPU-hours."]}}